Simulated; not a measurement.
{"formula": "KTl2NpCl8", "space_group": "P2/m", "property": "relaxed structure and formation energy", "method": {"name": "r²SCAN+rVV10", "program": "dft", "known_error": "On compounds of Pa to Cm in our tests, with or without rVV10, it missed over 50 measured formation enthalpies by 0.07 to 0.08 eV per atom and 147 volumes by 2.2% on average."}, "notes": ["A learned potential took the relaxation's first steps, and DFT finished it. No distortion of lower symmetry was looked for, except any that an order of spins or orbitals brings, so the crystal may be unstable against one.", "The values with spin–orbit coupling rest on a further run, with no atom moved and the spins started along c. All the others leave it out. With Pa to Cm we haven't tested the coupling's effect on the formation energy against measurement, and it can differ much between functionals and between programs.", "The hull is built from a list of measured and predicted phases of these elements, in the same method. Most of those were relaxed by a learned potential and then loosely by DFT, which in a few left the potential's cell as it was.", "In our tests the cohesive energies of Th to Cm missed by up to 1 eV per atom.", "Without spin–orbit coupling, which lowers free atoms of Tl, Pb, Bi and Po, the cohesive energy is too high.", "A label such as Cl1 counts that element's sites, in the structure's order.", "The formation energy is relative to bcc K, hcp Tl, α-Np and Cl₂ molecules.", "Our list of phases has no other structure of this formula, so none was compared.", "A partly filled 5f shell has several states in r²SCAN, and a calculation can end in one that is up to 0.1 eV per atom above the lowest, with another gap and another ranking of the magnetic orders.", "The moments on neptunium are the spins alone, without the orbital moment, which opposes the spin and is usually as large or larger. The real moments on neptunium, and their order, may be quite different, or they may vanish.", "Neptunium has no stable isotope, so this crystal is radioactive.", "r²SCAN+rVV10 can give a metal moments that are too large, or that the real one lacks, and can choose the wrong order."], "caution": "Some of these results are doubtful; see the notes after them.", "structure": {"cell": {"a": 6.599, "b": 8.95, "c": 6.604, "beta": 91.59}, "sites": [["K", "1a", 0, 0, 0], ["Tl", "2l", 0.5, 0.2456, 0.5], ["Np", "1b", 0, 0.5, 0], ["Cl", "2m", 0.3829, 0, 0.2611], ["Cl", "2n", 0.3392, 0.5, 0.2103], ["Cl", "4o", 0.1273, 0.289, 0.7624]], "relaxed_in": "r²SCAN+rVV10", "before_relaxation": {"source": "a calculated one from the Alexandria database", "space_group": "P2/m", "cell": {"a": 6.932, "b": 9.307, "c": 7.281, "beta": 92.34}, "sites": [["K", "1a", 0, 0, 0], ["Tl", "2l", 0.5, 0.2326, 0.5], ["Np", "1b", 0, 0.5, 0], ["Cl", "2m", 0.3413, 0, 0.2779], ["Cl", "2n", 0.3117, 0.5, 0.1875], ["Cl", "4o", 0.1288, 0.3052, 0.7926]]}}, "values": {"formation_energy_eV_per_atom": -1.696, "energy_above_hull_meV_per_atom": 112, "cohesive_energy_eV_per_atom": 3.45, "band_gap_eV": 0.0, "states_at_fermi_level_per_eV_per_atom": 0.09, "unenhanced_sommerfeld_coefficient_mJ_per_K2_per_mol_of_atoms": 0.21, "density_g_per_cm3": 4.12, "volume_Å3_per_atom": 32.49, "magnetic_order": "ferromagnetic", "kind_of_order_is_decided_in_this_method": true, "net_moment_μB_per_formula_unit": 2.0, "formation_energy_with_spin_orbit_eV_per_atom": -1.668, "band_gap_with_spin_orbit_eV": 0.0, "states_at_fermi_level_with_spin_orbit_per_eV_per_atom": 0.1, "dimensions_of_bonding": 3, "is_polar": false, "nearest_neighbours_Å": {"Np–Cl": 2.6, "Tl–Cl": 2.8, "K–Cl": 3.02}, "neighbours": {"K": "6 Cl (2 at 3.02 and 4 at 3.15 Å) [KCl₆ octahedron, angles 70 to 110°]", "Tl": "6 Cl (2 at 2.80, 2 at 3.07 and 2 at 3.14 Å) [TlCl₆ octahedron, uneven bonds, angles 77 to 102°]", "Np": "6 Cl (2 at 2.60 and 4 at 2.61 Å) [NpCl₆ octahedron]", "Cl1": "2 Tl at 2.80 Å and 1 K at 3.02 Å", "Cl2": "1 Np at 2.60 Å and 2 Tl at 3.14 Å", "Cl3": "1 Np at 2.61 Å, 1 Tl at 3.07 Å and 1 K at 3.15 Å"}, "lowest_mixture_of_other_formulas": [{"formula": "K2NpCl6", "space_group": "P2_1/c", "share_of_atoms": 0.375, "formation_energy_eV_per_atom": -2.307, "structure_is_from": "Alexandria"}, {"formula": "Tl2NpCl6", "space_group": "P2_1/c", "share_of_atoms": 0.375, "formation_energy_eV_per_atom": -1.813, "structure_is_from": "Alexandria"}, {"formula": "Tl2Cl3", "space_group": "Pnma", "share_of_atoms": 0.139, "formation_energy_eV_per_atom": -1.147, "structure_is_from": "the Materials Project"}, {"formula": "TlCl3", "space_group": "C2/m", "share_of_atoms": 0.111, "formation_energy_eV_per_atom": -0.939, "structure_is_from": "the Materials Project"}], "energy_above_that_mixture_meV_per_atom": 112}, "notes_on_the_results": {"notes": ["The states at the Fermi level are averaged over about 0.1 eV. Its bands overlap so little that this average may be what gives it most of them, so they and the Sommerfeld coefficient are only rough.", "Through its 6 Cl, Tl shares edges with 2 Tl, and corners with 4 Np. Through its 6 Cl, Np shares corners with 8 Tl. That count leaves out K.", "The crystal's strongest bonds, judged by their lengths, formed layers before its relaxation, and now form a three-dimensional network. A bond that joins them, Tl–Cl, has shortened from 3.47 to 3.07 Å.", "Any gap is under 0.05 eV, as the valence and conduction bands touch or nearly do. r²SCAN puts the filled 5f levels of neptunium too high and the empty ones too low, which can close a gap, and then makes its magnetic order unreliable. Such salts are usually insulators, so the real crystal may well have a gap.", "With spin–orbit coupling it has no gap, as the valence and conduction bands, of both spins together, touch."]}, "run_times": {"relaxation_and_ground_state": ["The learned potential PET-OMat, first guess at the structure, which DFT may not use (12 atoms): 9 s on 4 vCPUs (AMD EPYC).", "r²SCAN+rVV10 single point, 2 runs (12 atoms): 30 s (60 k-points, light settings) and 1.7 min (24 k-points, spin-polarised) on 4 vCPUs (Intel Xeon).", "r²SCAN+rVV10 single point, 21 runs (spin-polarised, light settings): from 15 s (12 atoms, 60 k-points) to 1.8 min (48 atoms, 21 k-points) on 16 vCPUs, summing to 14 min.", "r²SCAN+rVV10 relaxation, 6 runs (spin-polarised): from 90 s (12 atoms, 96 k-points, 2 steps) to 9.6 min (12 atoms, 90 k-points, 17 steps) on 16 vCPUs (Intel Xeon), summing to 26 min.", "r²SCAN+rVV10 single point with band energies, 5 runs (12 atoms, 256 k-points, spin-polarised): from 80 s to 3.0 min (both of those: bands at 10 k-points) on 16 vCPUs (Intel Xeon), summing to 11 min.", "r²SCAN+rVV10 single point with density of states (12 atoms, 60 k-points, 480-point k-mesh for the density of states, spin-polarised): 44 s on 16 vCPUs (AMD EPYC).", "r²SCAN+rVV10+SOC single point with density of states (12 atoms, 60 k-points, 480-point k-mesh for the density of states): 4.5 min on 16 vCPUs (Intel Xeon).", "r²SCAN+rVV10+SOC single point with band energies (12 atoms, 60 k-points, bands at 17 k-points): 4.7 min on 16 vCPUs (Intel Xeon).", "Together these used 17 vCPU-hours."]}}